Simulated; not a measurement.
{"formula": "CuZn(OH)3Cl", "space_group": "P2_1/m", "property": "phonon spectrum", "method": {"name": "harmonic phonons by finite displacements in r²SCAN+rVV10", "program": "The DFT code for the forces and phonopy 4.13 for the interpolation, with our own scripts for the force constants and sums", "known_error": "In our tests of r²SCAN on magnetic insulators, mostly with a U, the highest optical frequency at Γ, without any longitudinal shift, was typically 1% from the measured one and at worst 35% (17 crystals), and the entropy, which lacks the spins' part, up to 22% too low (4)."}, "notes": ["The force constants are from frozen waves at 8 distinct wavevectors, on a superlattice that is at least 10 Å across.", "The LO–TO splitting is from Born charges and ε∞ found by perturbation theory with PBEsol+U, on the crystal as relaxed in PBEsol+U, with a U of 7 eV on Cu, so the longitudinal modes and the highest frequency are less sure than the rest.", "The optical frequencies at Γ are without the shift of the longitudinal modes.", "The sums over the modes are given whether or not the crystal survives to each temperature, and leave out anharmonicity, thermal expansion and the spins' part.", "An instability between the calculated wavevectors could be missed, as could a weak one to a uniform strain.", "The Debye temperature is that of a Debye spectrum with the same mean frequency, and can lie far from the usual one, which rests on the sound waves.", "The dispersion's lines are in the reciprocal axes of the conventional cell, and run from Γ up to the wave that doubles the primitive cell. A point with * is interpolated, which is least sure for the lowest branches, and can make a real mode imaginary. At ζ = 0 the longitudinal modes have their shift for that direction.", "Wavevectors q are in the reciprocal axes of the conventional cell.", "The remaining notes are on the crystal's structure and ground state.", "Without a U, the gap in r²SCAN+rVV10 of a compound with moments on an open d shell can be several times too narrow.", "r²SCAN+rVV10 can choose the wrong magnetic order, or give one to a crystal that really has none."], "caution": "Some of these results are doubtful; see the notes after them.", "structure": {"cell": {"a": 5.465, "b": 6.329, "c": 5.662, "beta": 91.62}, "sites": [["Cu", "2a", 0, 0, 0], ["Zn", "2e", 0.4902, 0.25, 0.0259], ["O", "2e", 0.1372, 0.25, 0.8464], ["O", "4f", 0.3213, 0.5169, 0.1554], ["H", "2e", 0.0978, 0.25, 0.6783], ["H", "4f", 0.3095, 0.5477, 0.3228], ["Cl", "2e", 0.7996, 0.25, 0.3582]], "relaxed_in": "r²SCAN+rVV10", "starting_structure": "a calculated one from the Materials Project"}, "values": {"has_imaginary_modes": false, "highest_frequency_cm-1": 3700, "optical_frequencies_at_gamma_cm-1": [91, 101, 101, 118, 118, 119, 128, 135, 150, 179, 182, 191, 196, 217, 222, 223, 273, 289, 322, 340, 346, 348, 368, 370, 425, 438, 455, 460, 462, 476, 478, 496, 506, 701, 702, 708, 718, 797, 803, 820, 831, 846, 874, 876, 892, 3613, 3616, 3624, 3626, 3660, 3660], "highest_longitudinal_frequency_at_gamma_cm-1": 3700, "frequencies_at_zone_boundary_cm-1": {"q = (0, 0, 1/2)": [37, 41, 82, 93, 95, 102, 112, 116, 117, 126, 136, 152, 174, 189, 200, 215, 217, 219, 220, 280, 293, 322, 346, 349, 351, 370, 374, 428, 439, 455, 462, 465, 475, 478, 496, 511, 701, 707, 709, 712, 795, 804, 818, 836, 847, 872, 879, 901, 3613, 3615, 3625, 3637, 3660, 3692], "q = (0, 1/2, 0)": [58, 58, 79, 79, 100, 100, 123, 123, 128, 128, 139, 139, 179, 179, 184, 184, 212, 212, 267, 267, 322, 322, 341, 341, 356, 356, 408, 408, 446, 446, 460, 460, 478, 478, 501, 501, 701, 701, 754, 754, 804, 804, 818, 818, 857, 857, 889, 889, 3618, 3618, 3624, 3624, 3660, 3660], "q = (1/2, 1/2, 1/2)": [58, 58, 101, 101, 102, 102, 117, 117, 129, 129, 130, 130, 170, 170, 188, 188, 196, 196, 290, 290, 306, 306, 348, 348, 361, 361, 416, 416, 438, 438, 454, 454, 484, 484, 501, 501, 701, 701, 743, 743, 787, 787, 830, 830, 868, 868, 892, 892, 3615, 3615, 3628, 3628, 3662, 3662], "q = (1/2, 0, 0)": [60, 65, 79, 90, 98, 101, 112, 117, 118, 129, 134, 150, 157, 170, 183, 184, 223, 238, 250, 265, 271, 335, 344, 345, 351, 374, 383, 435, 442, 444, 463, 475, 480, 486, 488, 505, 700, 705, 708, 763, 771, 800, 809, 851, 861, 870, 878, 893, 3613, 3616, 3624, 3627, 3659, 3660], "q = (1/2, 0, 1/2)": [62, 67, 91, 91, 103, 106, 110, 112, 118, 126, 128, 150, 150, 155, 177, 199, 219, 237, 250, 273, 274, 336, 345, 345, 359, 370, 383, 435, 441, 449, 461, 475, 475, 487, 489, 503, 705, 707, 707, 748, 784, 787, 829, 851, 861, 876, 879, 890, 3613, 3614, 3630, 3631, 3660, 3666], "q = (0, 1/2, 1/2)": [65, 65, 85, 85, 103, 103, 119, 119, 126, 126, 129, 129, 180, 180, 194, 194, 208, 208, 270, 270, 326, 326, 342, 342, 356, 356, 410, 410, 447, 447, 456, 456, 476, 476, 499, 499, 704, 704, 741, 741, 807, 807, 818, 818, 850, 850, 897, 897, 3615, 3615, 3630, 3630, 3666, 3666], "q = (1/2, 1/2, 0)": [76, 76, 88, 88, 106, 106, 110, 110, 128, 128, 135, 135, 175, 175, 187, 187, 197, 197, 285, 285, 302, 302, 350, 350, 359, 359, 411, 411, 437, 437, 453, 453, 488, 488, 503, 503, 697, 697, 751, 751, 783, 783, 825, 825, 868, 868, 889, 889, 3616, 3616, 3625, 3625, 3660, 3660]}, "dispersion_cm-1": {"(ζ, 0, 0)": {"ζ = 0": [0, 0, 0, 91, 101, 104, 118, 118, 119, 135, 144, 150, 182, 186, 191, 197, 217, 222, 236, 273, 289, 322, 344, 346, 348, 370, 381, 432, 438, 455, 462, 462, 476, 478, 496, 518, 701, 702, 708, 755, 797, 803, 820, 832, 846, 874, 882, 892, 3613, 3616, 3624, 3626, 3660, 3662], "ζ = 1/4*": [29, 45, 78, 90, 98, 101, 111, 120, 123, 128, 132, 143, 169, 180, 182, 205, 223, 230, 236, 270, 281, 333, 340, 347, 348, 369, 385, 433, 436, 452, 467, 471, 473, 479, 494, 512, 701, 703, 708, 759, 781, 803, 813, 842, 854, 875, 876, 894, 3613, 3616, 3624, 3627, 3660, 3660], "ζ = 1/2": [60, 65, 79, 90, 98, 101, 112, 117, 118, 129, 134, 150, 157, 170, 183, 184, 223, 238, 250, 265, 271, 335, 344, 345, 351, 374, 383, 435, 442, 444, 463, 475, 480, 486, 488, 505, 700, 705, 708, 763, 771, 800, 809, 851, 861, 870, 878, 893, 3613, 3616, 3624, 3627, 3659, 3660]}, "(0, ζ, 0)": {"ζ = 0": [0, 0, 0, 91, 101, 103, 118, 119, 128, 131, 144, 150, 179, 182, 191, 196, 217, 222, 223, 273, 300, 322, 340, 346, 368, 368, 370, 425, 438, 460, 462, 468, 476, 478, 499, 506, 701, 708, 718, 750, 797, 810, 820, 831, 849, 874, 876, 892, 3616, 3619, 3624, 3626, 3660, 3660], "ζ = 1/4*": [30, 40, 69, 80, 99, 102, 112, 122, 128, 130, 140, 156, 174, 181, 182, 199, 206, 223, 242, 275, 302, 334, 336, 342, 362, 363, 383, 421, 445, 453, 454, 471, 472, 480, 501, 504, 700, 704, 733, 756, 802, 807, 817, 826, 853, 864, 884, 891, 3617, 3619, 3624, 3625, 3660, 3660], "ζ = 1/2": [58, 58, 79, 79, 100, 100, 123, 123, 128, 128, 139, 139, 179, 179, 184, 184, 212, 212, 267, 267, 322, 322, 341, 341, 356, 356, 408, 408, 446, 446, 460, 460, 478, 478, 501, 501, 701, 701, 754, 754, 804, 804, 818, 818, 857, 857, 889, 889, 3618, 3618, 3624, 3624, 3660, 3660]}, "(0, 0, ζ)": {"ζ = 0": [0, 0, 0, 91, 101, 101, 118, 118, 119, 131, 135, 150, 182, 191, 196, 217, 222, 222, 234, 273, 289, 322, 341, 346, 348, 369, 370, 426, 438, 455, 462, 466, 476, 478, 496, 511, 701, 702, 708, 718, 797, 803, 820, 835, 846, 874, 877, 892, 3613, 3616, 3624, 3636, 3660, 3700], "ζ = 1/4*": [26, 30, 55, 92, 98, 101, 114, 119, 120, 127, 136, 150, 180, 190, 196, 218, 219, 221, 226, 277, 291, 322, 346, 346, 350, 369, 372, 427, 439, 455, 461, 466, 476, 478, 496, 511, 701, 703, 708, 717, 796, 803, 819, 841, 841, 874, 877, 897, 3613, 3615, 3625, 3637, 3660, 3696], "ζ = 1/2": [37, 41, 82, 93, 95, 102, 112, 116, 117, 126, 136, 152, 174, 189, 200, 215, 217, 219, 220, 280, 293, 322, 346, 349, 351, 370, 374, 428, 439, 455, 462, 465, 475, 478, 496, 511, 701, 707, 709, 712, 795, 804, 818, 836, 847, 872, 879, 901, 3613, 3615, 3625, 3637, 3660, 3692]}}, "density_of_states": {"bin_width_cm-1": 200, "percent_of_modes": [29, 20, 17, 10, 12, 0, 0, 0, 0, 0, 0, 0, 0, 0, 0, 0, 0, 0, 11]}, "mean_frequency_cm-1": 759, "mean_frequency_by_element_cm-1": {"Cu": 202, "Zn": 163, "O": 453, "H": 1655, "Cl": 142}, "debye_temperature_of_the_mean_frequency_K": 1456, "widest_gap_cm-1": 2712, "branch_groups": [{"branches": 36, "range_cm-1": [0, 521], "kinetic_energy_percent": {"O": 46, "Cl": 17, "Cu": 17, "Zn": 17}}, {"branches": 4, "range_cm-1": [695, 765], "kinetic_energy_percent": {"H": 89, "O": 11}}, {"branches": 8, "range_cm-1": [771, 901], "kinetic_energy_percent": {"H": 92}}, {"branches": 4, "range_cm-1": [3613, 3638], "kinetic_energy_percent": {"H": 94}}, {"branches": 2, "range_cm-1": [3658, 3700], "kinetic_energy_percent": {"H": 94}}], "zero_point_energy_meV_per_atom": 141.2, "vibrational_free_energy_meV_per_atom": {"50 K": 141, "100 K": 139, "200 K": 130, "298 K": 115, "600 K": 38, "1000 K": -111}, "vibrational_entropy_J_per_K_mol_atoms": {"50 K": 1.6, "100 K": 5.1, "200 K": 11.9, "298 K": 17.7, "600 K": 30.4, "1000 K": 41.1}, "isochoric_heat_capacity_J_per_K_mol_atoms": {"50 K": 3.2, "100 K": 7.2, "200 K": 12.7, "298 K": 16.0, "600 K": 20.1, "1000 K": 21.7}, "isochoric_specific_heat_at_298_K_J_per_g_K": 0.668, "mean_on_site_force_constant_N_per_m": {"Cu": 234, "Zn": 138, "O": 406, "H": 270, "Cl": 49}, "rms_displacement_along_one_axis_at_298_K_Å": {"Cu": 0.101, "Zn": 0.106, "O": 0.103, "H": 0.17, "Cl": 0.126}, "rms_displacement_along_one_axis_at_0_K_Å": {"Cu": 0.045, "Zn": 0.047, "O": 0.059, "H": 0.138, "Cl": 0.062}, "rms_displacement_by_axis_at_298_K_Å": {"Cu": {"a": 0.084, "b": 0.09, "c": 0.124}, "Zn": {"a": 0.092, "b": 0.084, "c": 0.135}, "O": {"a": 0.096, "b": 0.097, "c": 0.114}, "H": {"a": 0.185, "b": 0.187, "c": 0.132}, "Cl": {"a": 0.133, "b": 0.135, "c": 0.109}}}, "ground_state": {"method": "r²SCAN+rVV10", "program": "dft", "energy_above_hull_meV_per_atom": 1, "magnetic_order": "antiferromagnetic"}, "notes_on_the_results": {"notes": ["The zone's boundary is listed only where a wave doubles the cell. The softest mode there has 35% of its kinetic energy on Zn, 32% on Cu, 21% on O and 12% on Cl, and moves the atoms mostly along a.", "The displacements are rough, since they rest on long waves that slide layers, chains or molecules past one another.", "The forces are those of its calculated antiferromagnetic order at 0 K."]}, "run_times": {"this_property": ["r²SCAN+rVV10 single point, 142 runs (spin-polarised): from 21 s (36 atoms, 64 k-points) to 1.9 min (72 atoms, 32 k-points) on 16 vCPUs (AMD EPYC), summing to 2.3 h.", "PBEsol+U single point, 2 runs (36 atoms, 24 k-points, spin-polarised): 21 to 23 s each on 4 vCPUs (AMD EPYC).", "PBEsol+U search for the lowest filling of the orbitals (36 atoms, 8 k-points, spin-polarised, light settings): 25 s on 4 vCPUs (AMD EPYC).", "PBEsol+U relaxation, 2 runs (36 atoms, spin-polarised): 19 s (24 k-points, 9 steps) and 24 s (96 k-points, 2 steps) on 16 vCPUs (AMD EPYC).", "PBEsol+U single point with band energies, 2 runs (36 atoms, 96 k-points, spin-polarised): 25 s (bands at 31 k-points) and 35 s (bands at 81 k-points) on 16 vCPUs (AMD EPYC).", "PBEsol+U DFPT permittivity and Born charges with their ground state (36 atoms, 48 k-points, further k-points of its own for the field's response, spin-polarised): 84 s on 16 vCPUs (AMD EPYC).", "phonopy, phonon spectrum and thermal properties from given force constants (18 atoms): 5 s on 4 vCPUs (AMD EPYC).", "phonopy, phonon density of states from given force constants (18 atoms): 3 s on 4 vCPUs (AMD EPYC).", "phonopy, phonon dispersion from given force constants (18 atoms): 2 s on 4 vCPUs (AMD EPYC).", "Together these used 38 vCPU-hours."]}}